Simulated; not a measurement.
{"subject": "Diffusion of one Pd adatom on Ag(111)", "series": ["Adatoms on Ag(111), in which the adatom changes", "Pd adatoms on metals' close-packed faces, in which the substrate's metal changes"], "substrate": "The cell has Ag₆₄ and one adatom, in 11.53 × 11.53 Å at 60°, and is 22.6 Å high. It was cut from the fcc crystal (a = 4.077 Å in r²SCAN+rVV10), with close-packed rows along x, and its lowest 32 atoms are held. The clean slab was relaxed in each semilocal method, also from one random shake, which found nothing lower by over 0.02 eV. No other reconstruction was tried, whatever the real face does.", "method": {"r²SCAN+rVV10": "Plane-wave PAW in the DFT code, with a cutoff of 450 eV (the middle of a smooth one), 3 × 3 k-points centred on Γ, Gaussian smearing of 0.15 eV extrapolated to zero, and a dipole correction. Sites and saddles were run without spin, unless a test of each found a lower magnetic state. Each site and saddle is converged to 0.03 eV/Å on DFT's own forces, and each saddle's DFT curvature along its path is negative or nearly zero, unless a doubt says otherwise. Forces had an SCF tolerance of 1e-6 eV an atom, which is looser than the default. Each energy had the default, and the program's search for lower electronic states.", "PBEsol": "Converged in the same way at its own lattice constant (-0.6%), with a cutoff of 420 eV. Its points began at r²SCAN+rVV10's, and it had no search of its own for other sites or paths.", "RPBE": "Converged in the same way at its own lattice constant (+3.3%), with a cutoff of 420 eV. Its points began at r²SCAN+rVV10's, and it had no search of its own for other sites or paths.", "search": "The learned potential PET-MAD-S v1.6.0, corrected to this case's 9 r²SCAN+rVV10 points, proposed the structures. From 6 unlike places it found 2 sites and traced 2 paths between sites, and 4 exchanges with one surface atom, of which DFT followed the lowest if it came within about 0.6 eV of the hops. Every energy here is DFT's, but which sites a saddle joins, and the stability of each point in other directions, rest on that corrected potential. An exchange that DFT didn't follow can still end far below the adatom's lowest site.", "left_out": "The energies have no zero-point or thermal part, and no spin–orbit coupling. The cell is neutral, and the surface has no defects but those named."}, "known_errors": ["Against 87 measured barriers on flat faces, mostly of metals, r²SCAN+rVV10's median error is 26% (0.08 eV), more often too high than too low, which misses our mark of 20%. Between cases that share an adatom or a substrate and differ by over 0.1 eV, it has the right order in 169 of 186 pairs, with a mean error of 47% of the mean difference. The measurements have errors too, and those of different laboratories sometimes differ severalfold. On the 67 that all three have, the median errors are 25% in r²SCAN+rVV10, 26% in PBEsol and 19% in RPBE.", "Against 26 measured adsorption energies of metal atoms, nearly all on metals, r²SCAN+rVV10's median error is 26% (0.53 eV; always guessing the measured median gives 15%), and it binds too strongly in 21. That misses our mark of 10%.", "A harder search from other starts, begun on another potential, was made for 24 random cases of this sort. It changed none of 31 barriers by over 0.03 eV, and 2 more had a value in only one of the searches. Rearranged structures are only met by chance, and it met one over 0.1 eV below the usual search's lowest in 1 of those cases. In one its lowest site was 1.6 eV (20%) higher.", "In 15 random cases on flat metals, two more layers with a finer k-mesh and more vacuum changed barriers by a mean of 0.01 eV (2% of their mean size) and at most 0.03 eV, and adsorption energies by a mean of 0.04 eV (1% or less of their mean size) and at most 0.14 eV. In 1 case the larger cell gave no barrier. In one more the two cells' lowest sites were unlike structures, 2.8 eV apart.", "In 11 random cases on flat metals, a wider cell changed barriers by a mean of 0.01 eV (3% of their mean size) and at most 0.07 eV, and adsorption energies by a mean of 0.04 eV (1% of their mean size) and at most 0.11 eV. In one more the two cells' lowest sites were unlike structures, 1.1 eV apart."], "meanings": "An adsorption energy is from the clean slab and the free atom, and is negative where the atom binds. A barrier for hopping is the highest saddle on the lowest route that was found from the adatom's lowest site to a copy of it, less that site's energy. A structure counts as rearranged, and not as a site, if an atom of the slab has left its place, or if the adatom lies over 2 Å below where it would touch the slab from above (by covalent radii).", "energies_eV": {"barrier for hopping, in the easiest direction": {"r²SCAN+rVV10": 0.054, "PBEsol": 0.061, "RPBE": 0.045}, "adsorption energy": {"r²SCAN+rVV10": -3.066, "PBEsol": -2.974, "RPBE": -2.07}}, "agreement_between_methods": ["The barrier for hopping spans 0.016 eV among these 3 methods, or 30% of their mean size.", "The adsorption energy spans 0.996 eV among these 3 methods, or 37% of their mean size.", "They agree on the sign of each energy that more than one of them gives."], "rates_per_second": {"about": "At 25, 100, 250 and 400 °C, for crossing one copy of that saddle from the site that its barrier counts from, by transition-state theory with no tunnelling or recrossing. Every method takes r²SCAN+rVV10's prefactors, which treat the adatom alone, on a held slab, as a quantum harmonic oscillator. The prefactors haven't been checked against measurements, and an error of 0.1 eV in a barrier changes a rate 49-fold at 25 °C and 5.6-fold at 400 °C.", "hopping, in the easiest direction": {"prefactor": "1.9e12, 1.9e12, 1.9e12, 1.9e12 (from vibrations of 2.4, 2.4 and 4.5 THz at the site, and 3.0 and 4.5 THz across the saddle)", "note": "The barrier is under 3 kT from 25 °C in r²SCAN+rVV10, PBEsol and RPBE. The motion is then no longer by separate hops, and the rate is only a scale.", "r²SCAN+rVV10": "2.4e11, 3.6e11, 5.8e11, 7.6e11", "PBEsol": "1.8e11, 2.9e11, 5.0e11, 6.7e11", "RPBE": "3.3e11, 4.7e11, 7.1e11, 8.8e11", "fastest_over_slowest": "1.9, 1.6, 1.4, 1.3"}}, "routes_in_r²SCAN+rVV10": {"barrier for hopping, in the easiest direction": "Routes of this height span the whole plane. On the corrected potential one of them has 2 moves, of 1.7 and 1.7 Å, and advances by (-2.9, 0.0) Å."}, "sites_and_saddles_in_r²SCAN+rVV10": {"lowest site": {"place": "an fcc hollow (above no atom of the second layer)", "nearest_neighbours_A": "3 Ag at 2.62", "height_over_the_clean_slab's_outermost_atom_A": 1.94, "most_displaced_atom_of_the_slab": "Ag, by 0.08 Å", "adatom's_Bader_charge_e": -0.16, "adatom's_Hirshfeld_moment_muB": 0.0, "change_in_the_work_function_eV": -0.07, "atoms_around_the_adatom_A": "Pd 0.00 0.00 0.00; Ag -1.50 -0.87 -1.97; Ag 1.50 -0.87 -1.97; Ag 0.00 1.73 -1.97; Ag 2.87 1.65 -1.91; Ag -2.87 1.66 -1.91; Ag 0.00 -3.31 -1.91"}, "saddle of the hop": {"energy_over_the_lowest_site_eV": 0.054, "place": "0.3 Å from a bridge", "nearest_neighbours_A": "2 Ag at 2.58, 1 Ag at 2.81", "height_over_the_clean_slab's_outermost_atom_A": 1.92, "most_displaced_atom_of_the_slab": "Ag, by 0.18 Å", "adatom's_Bader_charge_e": -0.17, "adatom's_Hirshfeld_moment_muB": 0.0, "change_in_the_work_function_eV": -0.06, "adatom's_rough_share_of_the_motion_along_the_path": 0.82, "atoms_around_the_adatom_A": "Pd 0.00 0.00 0.00; Ag -1.02 1.23 -2.03; Ag 0.56 -1.50 -2.03; Ag 1.87 1.08 -1.80; Ag -2.29 -1.32 -1.80; Ag 0.50 3.64 -1.91; Ag 3.40 -1.39 -1.91"}, "other site 1": {"energy_over_the_lowest_site_eV": 0.032, "place": "an hcp hollow (above an atom of the second layer)", "nearest_neighbours_A": "3 Ag at 2.63", "height_over_the_clean_slab's_outermost_atom_A": 1.96, "most_displaced_atom_of_the_slab": "Ag, by 0.06 Å", "adatom's_Bader_charge_e": -0.16, "adatom's_Hirshfeld_moment_muB": 0.0, "change_in_the_work_function_eV": -0.07, "atoms_around_the_adatom_A": "Pd 0.00 0.00 0.00; Ag -1.49 0.86 -1.99; Ag 1.49 0.86 -1.98; Ag 0.00 -1.72 -1.99; Ag 0.00 3.31 -1.93; Ag -2.87 -1.66 -1.93; Ag 2.87 -1.66 -1.93"}}, "clean_surface": {"work_function_eV": {"r²SCAN+rVV10": 4.53, "PBEsol": 4.61, "RPBE": 4.25}, "top_layer's_d_band_centre_from_the_Fermi_level_eV": {"r²SCAN+rVV10": {"Ag": -4.45}}}, "free_atom": {"moment_muB": {"r²SCAN+rVV10": 0.0, "PBEsol": 0.0, "RPBE": 0.0}}, "run_times": ["r²SCAN+rVV10 relaxation of a bulk metal in the DFT code (1 atoms): 8 s on 8 vCPUs (AMD EPYC).", "r²SCAN+rVV10 relaxation of a clean slab (64 atoms): 305 s on 16 vCPUs (AMD EPYC).", "search for sites and paths on the learned potential PET-MAD-S v1.6.0 (65 atoms): 220 s on 8 vCPUs (AMD EPYC).", "r²SCAN+rVV10 single points that steer the search in the DFT code, 3 runs (65 atoms): 158 to 205 s each on 16 vCPUs (AMD EPYC, Intel Xeon).", "search for sites and paths on the learned potential PET-MAD-S v1.6.0, corrected to the DFT points so far, 3 runs (65 atoms): 151 to 456 s each on 8 vCPUs (AMD EPYC, Intel Xeon).", "r²SCAN+rVV10 points that settle a minimum, and its search for lower states, in the DFT code, 2 runs (65 atoms): 294 to 527 s each on 16 vCPUs (AMD EPYC).", "r²SCAN+rVV10 points that settle a saddle, and its search for lower states, in the DFT code (65 atoms): 453 s on 16 vCPUs (AMD EPYC).", "r²SCAN+rVV10 single point of a clean slab, with the search for lower states, in the DFT code (64 atoms): 282 s on 16 vCPUs (AMD EPYC).", "r²SCAN+rVV10 states of a free atom in the DFT code (1 atoms): 108 s on 8 vCPUs (AMD EPYC).", "r²SCAN+rVV10 single points for the adatom's vibrations in the DFT code, 2 runs (65 atoms): 297 to 315 s each on 16 vCPUs (AMD EPYC, Intel Xeon).", "PBEsol relaxation of a bulk metal in the DFT code (1 atoms): 8 s on 8 vCPUs (AMD EPYC).", "PBEsol relaxation of a clean slab, 2 runs (64 atoms): 17 to 150 s each on 16 vCPUs (AMD EPYC).", "PBEsol single point of a clean slab, with the search for lower states, in the DFT code (64 atoms): 175 s on 16 vCPUs (AMD EPYC).", "PBEsol states of a free atom in the DFT code (1 atoms): 14 s on 8 vCPUs (AMD EPYC).", "PBEsol points that settle a minimum, and its search for lower states, in the DFT code, 2 runs (65 atoms): 415 to 668 s each on 16 vCPUs (AMD EPYC, Intel Xeon).", "PBEsol points that settle a saddle, and its search for lower states, in the DFT code (65 atoms): 281 s on 16 vCPUs (AMD EPYC).", "RPBE relaxation of a bulk metal in the DFT code (1 atoms): 8 s on 8 vCPUs (AMD EPYC).", "RPBE relaxation of a clean slab, 2 runs (64 atoms): 17 to 169 s each on 16 vCPUs (AMD EPYC).", "RPBE single point of a clean slab, with the search for lower states, in the DFT code (64 atoms): 179 s on 16 vCPUs (AMD EPYC).", "RPBE states of a free atom in the DFT code (1 atoms): 18 s on 8 vCPUs (AMD EPYC).", "RPBE points that settle a minimum, and its search for lower states, in the DFT code, 2 runs (65 atoms): 208 to 251 s each on 16 vCPUs (AMD EPYC).", "RPBE points that settle a saddle, and its search for lower states, in the DFT code (65 atoms): 270 s on 16 vCPUs (AMD EPYC)."]}